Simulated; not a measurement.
{"formula": "MgAu3Sn", "space_group": "Pmmn", "property": "electric field gradients and quadrupole couplings", "method": {"name": "r²SCAN", "program": "dft", "known_error": "These runs use's own PAW data, which differ from the ground state's."}, "notes": ["The gradients are for atoms at rest. Vzz is the tensor's principal value of largest size. A coupling is the size of eQVzz/h, for the isotope's tabulated quadrupole moment Q (Stone, IAEA, INDC(NDS)-0833, 2021). A site's number counts its element's sites in the structure's order.", "Spin–orbit coupling is left out, which can move the gradients at and beside Au and Sn. In our tests it moved some heavy elements' by next to nothing, and Bi's in Bi₂Se₃ by over half."], "caution": "Some of these results are doubtful; see the notes after them.", "structure": {"origin_choice": 2, "cell": {"a": 4.342, "b": 5.711, "c": 8.056}, "sites": [["Mg", "2a", 0.25, 0.25, 0.0598], ["Au", "2b", 0.25, 0.75, 0.1417], ["Au", "4e", 0.25, 0.5099, 0.7399], ["Sn", "2a", 0.25, 0.25, 0.4375]], "relaxed_in": "r²SCAN", "starting_structure": "a calculated one from the Alexandria database"}, "values": {"sites": {"Mg": {"Vzz_1e21_V_per_m2": 0.22, "asymmetry": 0.48, "isotope": "25Mg", "quadrupole_coupling_size_MHz": 1.04, "highest_NQR_line_MHz": 0.3}, "Au1": {"Vzz_1e21_V_per_m2": 18.6, "asymmetry": 0.81, "Vzz_axis": "along c", "isotope": "197Au", "quadrupole_coupling_size_MHz": 246, "highest_NQR_line_MHz": 136}, "Au2": {"Vzz_1e21_V_per_m2": -13.4, "asymmetry": 0.78, "Vzz_axis": "towards a neighbouring Au", "isotope": "197Au", "quadrupole_coupling_size_MHz": 177, "highest_NQR_line_MHz": 96.8}, "Sn": {"Vzz_1e21_V_per_m2": -6.66, "asymmetry": 0.25}}}, "ground_state": {"method": "r²SCAN", "program": "dft", "energy_above_hull_meV_per_atom": 67, "magnetic_order": "none"}, "notes_on_the_results": {"notes": ["By Löwdin's projections in the DFT code, Au1's d orbitals hold 9.80 electrons, and dxy + dx²−y² − (dxz + dyz)/2 − dz² is −0.04, with z along the axis of Vzz; Au2's d orbitals hold 9.71 electrons, and dxy + dx²−y² − (dxz + dyz)/2 − dz² is +0.01, with z along the axis of Vzz. These counts move charge from anions to cations, so they compare only between sites with like neighbours, and to about 0.03 electron. A positive imbalance makes Vzz more positive, but uneven p orbitals, which aren't counted, often outweigh it.", "The gradient at Au1 and Au2 is less sure than the known error says. Those of linear gold(I) were 11 to 38% too small, and those of square-planar gold(III) up to 1.9 mm/s off, most of all where the measured one is near zero.", "At Mg and Sn, a coarser mesh of k-points may change the gradient by up to a quarter, or by 0.04 × 10²¹ V/m² where it is small.", "Where the asymmetry is near 1, Vzz's sign and axis say little."]}, "run_times": {"this_property": ["r²SCAN single point with electric field gradients (10 atoms, 1,960 k-points): 94 s on 4 vCPUs (Intel Xeon).", "r²SCAN single point with electric field gradients on a coarser k-mesh as a check (10 atoms, 924 k-points): 53 s on 4 vCPUs (Intel Xeon).", "r²SCAN single point (10 atoms, 450 k-points): 48 s on 4 vCPUs (Intel Xeon).", "Together these used 13 vCPU-minutes."]}}